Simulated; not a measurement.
{"formula": "SrIrO4", "space_group": "C2/c", "property": "phonon spectrum", "method": {"name": "harmonic phonons by finite displacements in r²SCAN", "program": "Our DFT code for the forces and phonopy 4.13 for the interpolation, with our own scripts for the force constants and sums", "known_error": "In our tests of r²SCAN, 11 of 136 crystals with a measured structure had an imaginary mode, and in 7 crystals whose lowest mode was at 20i to 73i cm⁻¹, VASP's lay within 9 cm⁻¹ of it."}, "notes": ["The force constants are from frozen waves at 9 distinct wavevectors, on a superlattice that is at least 10 Å across.", "The LO–TO splitting is from Born charges and ε∞ found by perturbation theory in our DFT code with PBEsol+U, on the crystal as relaxed in PBEsol+U, with a U of 2.5 eV on Ir, so the longitudinal modes and the highest frequency are less sure than the rest.", "The zone's boundary is listed only where a wave doubles the cell.", "A negative frequency is an imaginary one.", "Wavevectors q are in the reciprocal axes of the conventional cell. After ≡ comes the shortest equivalent one.", "The values leave out spin–orbit coupling.", "The remaining notes are on the crystal's structure and ground state.", "The magnetic orders were compared without spin–orbit coupling, which is strong on Ir, and can change which is lowest.", "r²SCAN can choose the wrong magnetic order, or give one to a crystal that really has none."], "caution": "Some of these results are doubtful; see the notes after them.", "values": {"has_imaginary_modes": true, "most_imaginary_frequency_cm-1": -26, "most_imaginary_at": "q = (1/2, 1/2, 1/2)", "highest_frequency_cm-1": 785, "optical_frequencies_at_gamma_cm-1": [58, 82, 109, 112, 124, 130, 149, 192, 204, 210, 216, 218, 228, 243, 290, 310, 312, 315, 346, 379, 387, 486, 529, 529, 549, 566, 608, 629, 644, 676, 698, 721, 779], "frequencies_at_zone_boundary_cm-1": {"q = (1/2, 1/2, 1/2)": [-26, 24, 67, 76, 106, 114, 121, 127, 134, 150, 176, 178, 204, 209, 223, 224, 263, 273, 293, 306, 350, 352, 373, 385, 526, 534, 552, 552, 591, 593, 628, 644, 690, 719, 723, 748], "q = (1, 0, 1/2) ≡ (0, 1, 1/2)": [-18, -18, 68, 68, 108, 108, 124, 124, 139, 139, 174, 174, 217, 217, 236, 236, 255, 255, 295, 295, 348, 348, 384, 384, 522, 522, 550, 550, 609, 609, 637, 637, 690, 690, 746, 746], "q = (1, 0, 0) ≡ (0, 1, 0)": [29, 35, 48, 91, 95, 103, 119, 119, 134, 149, 200, 202, 207, 219, 222, 226, 260, 279, 312, 314, 316, 345, 382, 406, 485, 526, 531, 555, 567, 608, 633, 657, 663, 707, 759, 785], "q = (0, 0, 1/2)": [35, 35, 84, 84, 89, 89, 121, 121, 143, 143, 178, 178, 218, 218, 228, 228, 261, 261, 300, 300, 347, 347, 383, 383, 517, 517, 548, 548, 618, 618, 635, 635, 687, 687, 746, 746], "q = (1/2, 1/2, 0)": [45, 53, 75, 92, 96, 101, 116, 119, 148, 166, 185, 192, 207, 212, 214, 223, 261, 299, 306, 310, 324, 350, 374, 378, 497, 515, 531, 566, 572, 614, 619, 639, 707, 718, 754, 764]}, "dispersion_cm-1": {"(ζ, 0, 0)": {"ζ = 0": [0, 0, 0, 58, 85, 112, 124, 125, 130, 149, 192, 204, 210, 216, 228, 232, 243, 290, 311, 315, 315, 346, 379, 387, 497, 529, 529, 551, 566, 608, 629, 644, 698, 721, 723, 779], "ζ = 1/2*": [53, 56, 67, 91, 96, 102, 114, 124, 150, 160, 185, 189, 212, 213, 217, 218, 261, 299, 306, 309, 325, 350, 373, 379, 498, 514, 531, 566, 572, 616, 617, 638, 698, 740, 740, 765], "ζ = 1": [29, 35, 48, 91, 95, 103, 119, 119, 134, 149, 200, 202, 207, 219, 222, 226, 260, 279, 312, 314, 316, 345, 382, 406, 485, 526, 531, 555, 567, 608, 633, 657, 663, 707, 759, 785]}, "(0, ζ, 0)": {"ζ = 0": [0, 0, 0, 58, 82, 109, 112, 124, 130, 170, 192, 209, 210, 216, 219, 228, 243, 290, 310, 311, 315, 347, 387, 395, 486, 529, 531, 549, 566, 608, 629, 655, 676, 698, 748, 779], "ζ = 1/2*": [20, 29, 43, 62, 96, 106, 113, 122, 130, 160, 198, 205, 209, 213, 219, 237, 245, 286, 311, 314, 315, 346, 383, 401, 485, 527, 531, 552, 567, 608, 631, 656, 669, 703, 753, 782], "ζ = 1": [29, 35, 48, 91, 95, 103, 119, 119, 134, 149, 200, 202, 207, 219, 222, 226, 260, 279, 312, 314, 316, 345, 382, 406, 485, 526, 531, 555, 567, 608, 633, 657, 663, 707, 759, 785]}, "(0, 0, ζ)": {"ζ = 0": [0, 0, 0, 58, 85, 112, 119, 124, 130, 149, 192, 204, 210, 216, 219, 237, 243, 290, 311, 315, 326, 346, 379, 387, 493, 529, 529, 566, 604, 608, 629, 644, 676, 698, 721, 779], "ζ = 1/4": [18, 41, 61, 64, 97, 103, 117, 124, 127, 146, 182, 199, 211, 217, 225, 240, 245, 280, 305, 307, 339, 347, 380, 385, 502, 526, 536, 560, 610, 626, 630, 641, 678, 697, 726, 769], "ζ = 1/2": [35, 35, 84, 84, 89, 89, 121, 121, 143, 143, 178, 178, 218, 218, 228, 228, 261, 261, 300, 300, 347, 347, 383, 383, 517, 517, 548, 548, 618, 618, 635, 635, 687, 687, 746, 746]}}, "density_of_states": {"bin_width_cm-1": 40, "percent_of_modes": [2, 7, 9, 9, 5, 11, 4, 7, 5, 6, 0, 0, 3, 7, 4, 7, 3, 4, 5, 1], "percent_imaginary": 0.8}, "mean_frequency_cm-1": null, "zero_point_energy_meV_per_atom": null, "vibrational_entropy_J_per_K_mol_atoms": null, "isochoric_heat_capacity_J_per_K_mol_atoms": null}, "structure": {"cell": {"a": 5.438, "b": 13.1, "c": 5.071, "beta": 91.57}, "sites": [["Sr", "4e", 0, 0.1659, 0.25], ["Ir", "4e", 0, 0.4326, 0.25], ["O", "8f", 0.1864, 0.4551, 0.5762], ["O", "8f", 0.2239, 0.3346, 0.1533]], "relaxed_in": "r²SCAN", "starting_structure": "a calculated one from the Alexandria database"}, "ground_state": {"method": "r²SCAN", "program": "our DFT code", "energy_above_hull_meV_per_atom": 22, "magnetic_order": "antiferromagnetic"}, "notes_on_the_results": {"notes": ["There are imaginary modes at 2 of the 9 wavevectors that were calculated. The lowest calculated mode is 26i cm⁻¹ at q = (1/2, 1/2, 1/2). It has 52% of its kinetic energy on Sr, 24% on O and 24% on Ir. So the crystal would distort at 0 K, unless zero-point motion prevents it. Heat can make such a structure stable, which harmonic phonons can't show. The interpolation between the waves goes down to 42i cm⁻¹, which may be its own error.", "The optical frequencies at Γ are without the shift of the longitudinal modes, which takes none above the highest.", "The sums over the modes don't count as values, since they need every mode to be real. With every imaginary mode, which is 0.8% of all, taken as a real one of the same size, the sums over the zone give a mean frequency of 341 cm⁻¹, a zero-point energy of 63.4 meV per atom, and at 298 K an entropy of 23.2 and a heat capacity of 19.3 J/(K·mol of atoms). The lowest gap in the spectrum runs from 353 to 372 cm⁻¹.", "The forces are those of its calculated antiferromagnetic order at 0 K.", "The dispersion's lines are in the reciprocal axes of the conventional cell, and run from Γ up to the wave that doubles the primitive cell. A point with * is interpolated, which is least sure for the lowest branches, and can make a real mode imaginary. At ζ = 0 the longitudinal modes have their shift for that direction. Here the interpolation may well make the lowest modes too soft.", "The remaining notes are on the crystal's structure and ground state.", "Another structure of this formula, one built by analogy with a form of SrUO₄, in space group Pbcm, lies 9 meV per atom below the crystal.", "Without a U, the gap in r²SCAN of a compound with moments on an open d shell can be several times too narrow."]}, "run_times": {"this_property": ["Our DFT code, r²SCAN single point, 121 runs (spin-polarised): from 21 s (12 atoms, 384 k-points) to 10 min (48 atoms, 96 k-points) on 16 vCPUs, summing to 3.7 h.", "Our DFT code, PBEsol+U single point, 2 runs (12 atoms, spin-polarised): 17 s (60 k-points) and 36 s (200 k-points) on 4 vCPUs (AMD EPYC).", "Our DFT code, PBEsol+U single point (12 atoms, 256 k-points, spin-polarised): 17 s on 16 vCPUs (AMD EPYC).", "Our DFT code, PBEsol+U relaxation (12 atoms, 108 k-points, spin-polarised, 8 steps): 16 s on 16 vCPUs (AMD EPYC).", "Our DFT code, PBEsol+U single point with band energies (12 atoms, 200 k-points, bands at 235 k-points, spin-polarised): 33 s on 16 vCPUs (AMD EPYC).", "Our DFT code, PBEsol+U single point with band energies (12 atoms, 200 k-points, bands at 5 k-points, spin-polarised): 33 s on 4 vCPUs (AMD EPYC).", "Our DFT code, PBEsol+U DFPT permittivity and Born charges with their ground state (12 atoms, 200 k-points, 800-point k-mesh for the field's response in a reduced basis, 1,120-point k-mesh for the sum of the electric susceptibility, spin-polarised): 6.5 min on 16 vCPUs (AMD EPYC).", "phonopy, phonon spectrum and thermal properties from given force constants (12 atoms): 5 s on 4 vCPUs (AMD EPYC).", "phonopy, phonon density of states from given force constants (12 atoms): 3 s on 4 vCPUs (AMD EPYC).", "phonopy, phonon dispersion from given force constants (12 atoms): 2 s on 4 vCPUs (AMD EPYC).", "Together these used 61 vCPU-hours."]}}